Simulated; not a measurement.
{"material": "amorphous Ge₈₄Al₁₆ oxide", "nominal_atomic_percent": {"Al": 5.48, "Ge": 28.77, "O": 65.75}, "how_its_cells_were_made": "The learned potential PET-MAD-S 1.6 cooled 6 melts of about 101 atoms (starting temperature 3300 to 3700 K) at 72 to 82 K/ps, with its pressure corrected to DFT's, to 45% of their starting temperature, and then to 300 K in a few ps. VASP, in r²SCAN+rVV10 without spin, then relaxed each glass's atoms and volume at 0 K. Springs kept the hot anions from pairing. So fast a quench leaves more disorder than a real glass has, and the composition may really crystallise or unmix.", "cell": "Number 6 of 6. One cell's values scatter about the glass's.", "atoms_in_the_cell": {"Al": 6, "Ge": 29, "O": 67}, "structure": {"method": "A learned potential's quench, last relaxed in r²SCAN+rVV10 by our DFT code.", "cubic_cell_side_angstrom": 11.234, "positions_angstrom": {"Al": [[6.93, 4.24, 0.64], [9.2, 6.29, 6.54], [2.74, 7.89, 1.2], [0.28, 9.3, 10.82], [5.54, 1.47, 2.36], [9.84, 7.28, 10.57]], "Ge": [[7.19, 10.86, 4.6], [1.22, 3.57, 0.32], [6.26, 0.37, 9.31], [5.99, 5.29, 7.18], [0.25, 1.07, 10.44], [7.93, 2.63, 2.97], [8.39, 5.2, 9.24], [5.29, 9.84, 2.11], [6.92, 7.18, 2.02], [10.04, 4.93, 1.72], [0.26, 4.68, 4.54], [8.05, 9.8, 0.35], [2.25, 2.32, 7.24], [0.95, 7.45, 3.9], [8.94, 8.11, 4.04], [0.25, 10.88, 7.02], [9.45, 3.22, 5.5], [0.6, 7.82, 7.95], [4.97, 10.4, 6.74], [8.69, 0.89, 7.15], [3.61, 7.39, 6.89], [0.97, 10.48, 3.94], [4.71, 3.1, 9.26], [3.88, 5.16, 10.96], [5.04, 6.14, 4.36], [2.7, 5.08, 2.72], [9.88, 0.43, 1.96], [3.4, 1.35, 4.6], [0.04, 3.77, 8.82]], "O": [[2.7, 4.37, 1.03], [11.23, 10.72, 2.48], [11.15, 3.58, 1.43], [5.07, 10.65, 8.48], [11.01, 2.97, 4.73], [10.25, 6.09, 0.49], [5.91, 5.09, 5.45], [1.85, 8.95, 4.07], [7.75, 5.57, 7.53], [1.06, 9.4, 7.42], [4.03, 8.74, 1.93], [7.87, 4.04, 10.36], [0.65, 10.72, 9.94], [10.73, 2.2, 9.35], [7.25, 10.45, 10.22], [7.37, 1.14, 8.23], [10.0, 4.91, 5.79], [9.89, 11.0, 7.75], [1.64, 1.92, 11.16], [4.4, 5.2, 3.01], [4.97, 6.61, 7.73], [5.84, 3.85, 8.11], [2.68, 2.6, 5.59], [9.6, 8.97, 11.2], [3.54, 6.77, 0.09], [9.48, 1.83, 2.86], [8.34, 10.85, 1.68], [1.34, 8.74, 0.76], [0.86, 4.55, 10.18], [8.46, 4.19, 1.85], [6.69, 8.82, 1.19], [1.73, 4.07, 3.65], [6.52, 5.93, 0.97], [5.26, 0.12, 1.29], [10.67, 8.3, 3.84], [5.73, 10.09, 3.76], [3.41, 4.37, 9.49], [5.28, 4.11, 11.03], [6.57, 2.81, 1.75], [8.58, 7.35, 2.47], [6.04, 7.3, 3.54], [1.03, 6.21, 5.12], [1.34, 0.87, 7.56], [8.03, 3.49, 4.5], [8.34, 7.18, 5.34], [10.15, 0.84, 0.3], [2.29, 0.35, 3.71], [4.3, 0.5, 5.85], [4.28, 2.1, 3.34], [11.23, 10.94, 5.3], [8.34, 0.77, 5.46], [8.48, 9.77, 4.05], [8.39, 6.85, 9.77], [0.07, 7.89, 9.68], [2.15, 6.98, 7.77], [10.39, 7.33, 7.19], [3.67, 6.76, 5.22], [10.63, 5.56, 3.23], [1.14, 3.69, 7.48], [3.84, 9.07, 6.67], [2.01, 6.74, 2.51], [6.9, 1.12, 3.48], [9.99, 4.92, 8.56], [5.53, 1.75, 10.1], [6.6, 10.21, 6.18], [3.62, 2.11, 8.27], [9.36, 2.54, 7.08]]}}, "density": {"method": "The volume that VASP's r²SCAN+rVV10 gave after the learned potential's quench.", "known_error": "It was 4% from the measured density (root mean square) in 45 oxide glasses and dense films.", "g_per_cm3": 3.91}, "thermal_conductivity": {"method": "Calculated by the harmonic theory of Allen and Feldman, in r²SCAN+rVV10 without spin, by our plane-wave PAW DFT code. That relaxed the cell's atoms again at its volume, to 0.003 eV/Å, and found its force constants by perturbation theory, at 500 eV and Γ. They were interpolated to 4×4×4 wavevectors, with the long-ranged forces of the Born charges. A mode's diffusivity sums its couplings to the others by the heat flux, and we gave that sum's delta function a Gaussian's standard deviation of 1.1 meV, which is four spacings of the lower half of the modes. The modes have Bose–Einstein statistics, and the structure is frozen at every temperature. Anharmonicity, the long free paths of sound waves, any electrons' heat and a film's interfaces are left out.", "known_error": "It usually reads low, and it failed its check on films. For about 55 bulk oxide glasses at room temperature, it gave a median 0.8 of the measured value, and 0.65 to 1.1 for eight in ten. About a quarter of those were measured as diffusivities, which we multiplied by our own heat capacities. For 19 oxide and nitride films the median was 0.8 too, but that range was 0.5 to 1.6, and it predicted the changes between one laboratory's films no better than assuming none. In–Zn and In–Ga–Zn oxides read 0.45 to 0.75, and no oxide of Hf or Zr could be checked. Other temperatures are nearly unchecked, and the cold values can be much lower still, as Si₃N₄'s was at 100 K.", "at_300_k_w_per_m_k": 0.695, "along_x_y_and_z_at_300_k_w_per_m_k": [0.72, 0.683, 0.682], "by_temperature_w_per_m_k": {"100 K": 0.414, "150 K": 0.537, "200 K": 0.611, "250 K": 0.66, "300 K": 0.695, "400 K": 0.741, "500 K": 0.768, "600 K": 0.785}}, "dielectric_response": {"method": "Perturbation theory in r²SCAN+rVV10 by our DFT code, on a shifted 2×2×2 mesh, with the ions' part from the harmonic modes at Γ. One soft mode can dominate that part in a cell.", "known_error": "These weren't themselves checked against measurements. In 356 oxide cells both constants were a median 2% above those of a method in VASP, whose static constant erred by about 25% against measured oxides. That one was 1.6 to 1.8 times too high for five of nine films with much La or Zr, and only 0.4 to 0.6 of the four highest measured constants, those of Nb₂O₅, SrTa₂O₆, LaLuO₃ and a bismuth borate.", "electronic_dielectric_constant": 2.87, "static_dielectric_constant": 7.19, "mean_born_charges_e": {"Al": 2.89, "Ge": 3.37, "O": -1.72}}, "run_times": ["r²SCAN+rVV10 relaxation, perturbation theory with a field and Allen–Feldman sums in our DFT code (102 atoms): 683 s on 16 vCPUs (AMD EPYC)."]}